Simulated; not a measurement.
{"formula": "CaRu(PO4)2", "space_group": "C2/m", "property": "orbital make-up of the electronic states", "method": {"name": "r²SCAN, with Löwdin's projections of the states", "program": "our DFT code", "known_error": "In our tests on 61 crystals, our DFT code and VASP agreed within 0.05 eV on a centre and 1 point on a share nine times in ten, but another choice of orbitals often changes a share by 10 to 60% of itself, and typically moves a centre by 0.1 eV, or by 0.3 for an early metal's d and 0.7 for a metal's p."}, "notes": ["Our DFT code projects the states on free atoms' orbitals, made orthogonal by Löwdin's method, and our own script averages over energy, so counts and shares are approximate.", "A shell's centre is the mean energy of the middle 80% of its filled states, over all its element's atoms, and its marks are the means around their 10% and 90% points. Its count includes its share of the bonds, so a formally empty shell has one too.", "What a shell has below the lowest energy that is counted, as in the 2s bands of N, O and F, is left out, so its count can be short.", "Energies are from the valence-band top, and states are counted down to −12 eV. A shell may have gaps between its marks, so its centre is a mean and needn't be a level. Weight in a distant band can pull a mark far out, and the centre too.", "The shares of the highest filled and the lowest empty state are means over any states that are degenerate with them. Those within 0.3 eV can differ, since a flatter band nearby can outweigh that state.", "The rest of the states lies in shells that aren't named, such as most elements' outer s, or in no orbital, as between the atoms. Most metals' empty p shells aren't projected on, so their neighbours' counts and shares take in part of that weight.", "The empty d shell of Ca is projected on for the shares, and not for the counts.", "The d shell of Ca is wide enough to take in part of the neighbours' states, so its weight in the filled states can be too high.", "The remaining notes are on the crystal's structure and ground state.", "r²SCAN can choose the wrong magnetic order, or give one to a crystal that really has none."], "caution": "The crystal's structure or ground state is in some doubt; see the notes after the results.", "structure": {"cell": {"a": 7.902, "b": 5.249, "c": 7.035, "beta": 92.2}, "sites": [["Ca", "2a", 0, 0, 0], ["Ru", "2c", 0, 0, 0.5], ["P", "4i", 0.3627, 0, 0.722], ["O", "4i", 0.243, 0, 0.5436], ["O", "4i", 0.2828, 0, 0.9115], ["O", "8j", 0.0243, 0.2564, 0.2899]], "relaxed_in": "r²SCAN", "starting_structure": "a calculated one from the Open Quantum Materials Database"}, "values": {"filled_shells": {"Ru 4d": {"electrons_per_atom": 5.9, "centre_eV": -3.44, "lower_mark_eV": -8.1, "upper_mark_eV": -0.3}, "P 3p": {"electrons_per_atom": 1.0, "centre_eV": -6.26, "lower_mark_eV": -8.0, "upper_mark_eV": -3.2}, "O 2p": {"electrons_per_atom": 5.0, "centre_eV": -4.16, "lower_mark_eV": -7.8, "upper_mark_eV": -1.7}}, "shares_within_0.3_eV_of_the_valence_band_top_percent": {"Ru 4d": 71, "O 2p": 25, "P 3p": 1, "the rest": 3}, "shares_within_0.3_eV_of_the_conduction_band_bottom_percent": {"Ru 4d": 69, "O 2p": 27, "P 3p": 1, "the rest": 2}, "shares_of_the_highest_filled_state_percent": {"Ru 4d": 69, "O 2p": 27, "P 3p": 1, "the rest": 2}, "shares_of_the_lowest_empty_state_percent": {"Ru 4d": 73, "O 2p": 22, "P 3p": 2, "the rest": 3}}, "ground_state": {"method": "r²SCAN", "program": "our DFT code", "energy_above_hull_meV_per_atom": 17, "magnetic_order": "antiferromagnetic"}, "notes_on_the_results": {"notes": ["The remaining notes are on the crystal's structure and ground state.", "Without a U, the gap in r²SCAN of a compound with moments on an open d shell can be several times too narrow.", "The ground state leaves out spin–orbit coupling, which is strong on Ru, and can change or remove the moments, and with them the order and any gap."]}, "run_times": {"this_property": ["Our DFT code, r²SCAN single point with density of states, 2 runs (24 atoms, 96 k-points, 672-point k-mesh for the density of states, spin-polarised): 86 to 94 s each on 16 vCPUs (AMD EPYC).", "Of these, the runs added for the analysis of the shells (methods run: r²SCAN) used 25 vCPU-minutes.", "Of these, the runs added for the analysis of the band edges (methods run: r²SCAN) used 23 vCPU-minutes.", "A calculation may also rest on runs that weren't added for it."]}}